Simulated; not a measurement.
{"formula": "Li2SnTeO6", "space_group": "Pnn2", "property": "surface energy and band edges", "of": {"face": "(0 1 0)", "termination": "O, with 2 O at 0.78 Å beneath it as cut"}, "method": {"name": "r²SCAN on a slab, with HSE06 for the band edges that are marked so", "program": "dft", "known_error": "In our tests on ten faces, ionisation energies were on average 0.4 eV off in HSE06 and 0.8 in r²SCAN, and up to 1.1 and 1.7 too low (MgO), and seven faces' affinities 0.3 and 0.4 eV off on average, and up to 0.9 and 1.2; the surface energy is untested."}, "notes": ["The band edges are the crystal's own, and leave out the face's states in the gap.", "The cut isn't flat, but goes round some atoms.", "The cut breaks 19.1 Li–O (1.96 to 2.38 Å) and 9.5 Sn–O (2.04 to 2.11 Å) bonds per nm², for the two new faces together.", "The slab is bare and stoichiometric. A learned potential (PET-OMat) chose its cut and starting positions, from which r²SCAN relaxed it, with its middle held. A reconstruction may have been missed.", "The values leave out spin–orbit coupling.", "The remaining notes are on the crystal's structure and ground state.", "The gap in r²SCAN is typically 20 to 30% too narrow, by our tests."], "caution": "Some of these results are doubtful; see the notes after them.", "values": {"surface_energy_J_per_m2": 1.49, "ionisation_energy_eV": 8.09, "electron_affinity_eV": 5.01, "ionisation_energy_hse06_eV": 8.96, "electron_affinity_hse06_eV": 4.75, "gap_at_face_eV": 2.32, "filled_surface_states_above_valence_top_eV": 0.49, "empty_surface_states_below_conduction_bottom_eV": 0.28, "tensile_surface_stress_averaged_over_directions_N_per_m": 0.2, "outer_atoms_move_out_from_slab_middle_A": {"O": -0.53}}, "structure": {"cell": {"a": 4.915, "b": 5.208, "c": 8.541}, "sites": [["Li", "2a", 0, 0, 0], ["Li", "2b", 0, 0.5, 0.3814], ["Sn", "2a", 0, 0, 0.5929], ["Te", "2b", 0, 0.5, 0.7837], ["O", "4c", 0.208, 0.1886, 0.7765], ["O", "4c", 0.2069, 0.6615, 0.6152], ["O", "4c", 0.266, 0.1601, 0.4362]], "relaxed_in": "r²SCAN", "starting_structure": "a measured one from the Crystallography Open Database", "slab": {"atoms": 60, "thickness_A": 15.6, "surface_cell": {"a": 4.92, "b": 8.54, "gamma": 90.0}}}, "ground_state": {"method": "r²SCAN", "program": "dft", "energy_above_hull_meV_per_atom": 0, "magnetic_order": "none"}, "notes_on_the_results": {"notes": ["Those differ slightly, which adds to the error of any difference between the runs, and can by itself fail a check.", "Relaxing forms new Li–O bonds of 2.01 Å in place of severed ones.", "It moves O atoms by up to 1.1 Å, so the values are of a face that has rearranged, and may no longer end as it was cut.", "The surface stress isn't converged with thickness: a thinner slab gives -0.1 N/m.", "The remaining notes are on the crystal's structure and ground state.", "The crystal's relaxation moved far from the starting structure."]}, "run_times": {"this_property": ["The learned potential PET-OMat, first guess at the structure, which DFT may not use (20 atoms): 12 s on 4 vCPUs (Intel Xeon).", "The learned potential PET-OMat, screening and relaxations of candidate slabs, 4 runs (at most 128 atoms): from 2.6 min (1 face) to 13 min (12 faces) on 16 vCPUs (AMD EPYC), summing to 23 min.", "r²SCAN single point, 2 runs (100 atoms, cell with vacuum): 3.0 min (12 k-points) and 14 min (66 k-points) on 16 vCPUs (AMD EPYC).", "r²SCAN single point, 12 runs: from 20 s (20 atoms, 72 k-points) to 7.3 min (40 atoms, 576 k-points) on 4 vCPUs (Intel Xeon), summing to 19 min.", "r²SCAN single point, 2 runs (cell with vacuum): 5 s (120 atoms, 12 k-points) and 6 s (200 atoms, 6 k-points) on one H100 GPU.", "r²SCAN single point, 4 runs (cell with vacuum): from 11 s (60 atoms, 6 k-points) to 9.0 min (200 atoms, 36 k-points) on 16 vCPUs (AMD EPYC), summing to 16 min.", "r²SCAN relaxation in a fixed cell, 3 runs (8 k-points, cell with vacuum): from 43 s (60 atoms, 7 steps) to 3.4 min (60 atoms, 8 steps) on 4 vCPUs, summing to 5.3 min.", "r²SCAN relaxation in a fixed cell (100 atoms, 8 k-points, cell with vacuum, 5 steps): 6 s on one H100 GPU.", "r²SCAN single point with band energies, 2 runs (bands at 29 k-points, cell with vacuum): 49 s (60 atoms, 15 k-points) and 3.1 min (100 atoms, 12 k-points) on 16 vCPUs.", "r²SCAN single point with band energies, 2 runs (20 atoms, bands at 1 k-point): 10 s (32 k-points) and 15 s (24 k-points) on 4 vCPUs (Intel Xeon).", "HSE06 single point with band energies (20 atoms, 24 k-points, bands at 1 k-point): 14 s on 16 vCPUs (AMD EPYC).", "HSE06 single point, 2 runs (6 k-points, cell with vacuum): 50 s (40 atoms) and 78 s (60 atoms) on 16 vCPUs (AMD EPYC).", "Together these used 18 vCPU-hours and 18 s of an H100.", "These runs were for 5 cuts of its faces together."]}}